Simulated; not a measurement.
{"formula": "Zn4TeSe3", "space_group": "R3m", "property": "vacancy", "of": {"defect": "Zn vacancy", "site": ["Zn", "3a", 0, 0, 0], "charge": 0}, "method": {"name": "r²SCAN+rVV10 supercell, relaxed in a fixed cell", "program": "dft", "known_error": "In 25 pure metals the vacancy's energy was 0.3 eV from the measured one on average and up to 1.1 eV off, and five vacancies other than O's in compounds with a gap were 0.2 to 1.1 eV too low; no alloy or metallic compound was checked, and of magnetic compounds only two oxides, whose O vacancies were 0.3 and 0.9 eV too high."}, "notes": ["It is in a supercell of 64 atoms that repeats every 10.8 Å.", "In the compound the chemical potential of Zn is at most its element's, and wherever it is lower, the vacancy costs less by as much.", "This functional tends to spread holes that may really be localised, with a distortion and a deep level, and no starting structure was made to localise a single one.", "Only the neutral defect was calculated, though in a crystal with a gap a charged one may cost less.", "An element's sites are numbered in the order in which the structure lists them.", "The values leave out spin–orbit coupling.", "The remaining notes are on the crystal's structure and ground state.", "Without spin–orbit coupling, a narrow gap in r²SCAN+rVV10 of a compound of Sb, Te, Hg or Tl can be too wide as well as too narrow.", "With spin–orbit coupling a gap in r²SCAN+rVV10 is usually too narrow, so it needn't be nearer the real one than the gap without."], "caution": "Some of these results are doubtful; see the notes after them.", "structure": {"cell": {"a": 4.07, "c": 39.843}, "sites": [["Zn", "3a", 0, 0, 0], ["Zn", "3a", 0, 0, 0.2418], ["Zn", "3a", 0, 0, 0.4943], ["Zn", "3a", 0, 0, 0.7469], ["Te", "3a", 0, 0, 0.3077], ["Se", "3a", 0, 0, 0.061], ["Se", "3a", 0, 0, 0.5557], ["Se", "3a", 0, 0, 0.8083]], "relaxed_in": "r²SCAN+rVV10", "starting_structure": "a calculated one from the Alexandria database"}, "values": {"formation_energy_with_its_atom_put_in_its_element_eV": 1.73, "the_same_with_no_atom_moved_eV": 2.3, "element_as": "hcp Zn (space group P6_3/mmc)", "change_of_net_moment_muB": 0.0}, "ground_state": {"method": "r²SCAN+rVV10", "program": "dft", "energy_above_hull_meV_per_atom": 23, "magnetic_order": "none"}, "notes_on_the_results": {"notes": ["Of the sites that DFT relaxed, the cheapest is Zn1.", "Relaxing moves the nearest atoms: 1 Se by 0.16 Å inwards; 3 Te by 0.28 Å inwards on average. The distances that shorten by 0.4 Å or more, to under 3.6 Å, are 2 Te–Te from 4.07 to 3.52 Å.", "The crystal's gap in r²SCAN+rVV10 is 1.01 eV, and the vacancy leaves 2.0 holes in the valence band or near it. Electrons or holes crowd the band of so small a cell, and an estimate of that, 0.32 eV, has been taken off the energy. Even so, the vacancy's energy can lie 0.5 eV from a lone one's.", "A learned potential (PET-OMat) gave DFT its first guesses, and found no other low minimum by pushing the atoms around this vacancy. From the undistorted crystal, DFT reached the same energy. Six further starting structures for DFT, on three of the sites, had a new bond between two of the vacancy's anions. Those gave no clearly lower form. Also relaxed: Zn2 from its first guess, 0.11 eV higher (its largest move is Te's 0.29 Å); Zn4 from its first guess, 0.32 eV higher (its largest move is Zn's 0.15 Å); Zn3, 0.39 eV higher (its largest move is Se's 0.15 Å); Zn2 from a starting structure with bonded anions, 1.81 eV higher; Zn4 from a starting structure with bonded anions, 2.27 eV higher."]}, "run_times": {"this_property": ["The learned potential PET-OMat, relaxations of a supercell with a vacancy (63 atoms, 4 defect positions): 54 s on 16 vCPUs (AMD EPYC).", "r²SCAN+rVV10 relaxation in a fixed cell, 15 runs (4 k-points): from 25 s (63 atoms, 6 steps) to 2.2 min (63 atoms, spin-polarised, 4 steps) on 16 vCPUs, summing to 15 min.", "r²SCAN+rVV10 relaxation in a fixed cell (63 atoms, 4 k-points, 4 steps): 4 s on one H100 GPU.", "r²SCAN+rVV10 single point, 20 runs (63 atoms): from 33 s (4 k-points, spin-polarised) to 4.2 min (12 k-points, spin-polarised) on 16 vCPUs (AMD EPYC), summing to 22 min.", "r²SCAN+rVV10 single point, 5 runs (63 atoms, 4 k-points, spin-polarised): 4 to 5 s each on one H100 GPU, summing to 22 s.", "r²SCAN+rVV10 single point, 6 runs: from 10 s (8 atoms, 32 k-points) to 2.0 min (63 atoms, 4 k-points) on 4 vCPUs, summing to 6.4 min.", "Together these used 11 vCPU-hours and 27 s of an H100.", "Its runs, timed or not, include those on the perfect crystal, but not any shared ones behind its element's energy."]}}